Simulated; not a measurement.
{"formula": "ReO3", "space_group": "Pm-3m", "property": "optical response and colour of a metal", "method": {"name": "r²SCAN", "program": "dft", "known_error": "In our tests on 21 metals, its reflectance near 633 nm missed the measured one by 4 percentage points in the median, but by 19 to 28 in copper, TiN and AuAl₂, and in an earlier test by 38 in VN."}, "notes": ["The spectrum is that of independent particles, without local fields or spin–orbit coupling. The free electrons' damping isn't calculated, but taken as 0.1 eV. The transitions between bands are smeared by 0.1 eV, and their lifetimes, which would smooth peaks and dips, are left out.", "A reflectance is a flat surface's at normal incidence, and the colour is that of its mirror reflection in daylight. They and ε are means over polarisations. The film is free-standing and has that mean ε, and the sunlight is AM1.5G. The sphere is far smaller than the wavelength, and a value for a range is a mean over photon energy. The dip is the lowest clear local minimum from 390 to 750 nm, and its place is only rough.", "The lowest plasmon is taken as the first energy at which ε₁ rises through zero with an ε₂ under 2, or under 5 if that zero is sharp. The strongest peak of energy loss can lie far higher."], "structure": {"cell": {"a": 3.746}, "sites": [["Re", "1a", 0, 0, 0], ["O", "3d", 0.5, 0, 0]], "relaxed_in": "r²SCAN", "starting_structure": "a calculated one from the Materials Project"}, "values": {"unscreened_plasma_energy_of_free_electrons_eV": 5.87, "lowest_plasmon_eV": 2.32, "interband_onset_eV": null, "width_of_clear_window_above_plasmon_eV": 0.68, "reflectance_percent": {"450 nm": 9, "550 nm": 58, "633 nm": 88, "650 nm": 89}, "permittivity_at_633_nm": {"ε1": -3.3, "ε2": 0.52}, "dip_in_reflectance": {"wavelength_nm": 510, "reflectance_percent": 0}, "interband_ε2": {"0.5 eV": 5.2, "0.75 eV": 1.4, "1 eV": 0.54, "1.25 eV": 0.26, "1.5 eV": 0.14, "2 eV": 0.06, "3 eV": 1.0, "5 eV": 4.8}, "plasmonic_quality_−ε1/ε2_at_633_nm": 6.4, "colour_CIELAB": {"L*": 77, "a*": 32, "b*": 71, "C*": 77}, "sunlight_absorbed_by_an_opaque_piece_percent": 29, "daylight_through_a_10_nm_film_percent": 95, "absorption_of_a_small_sphere_in_water_um2_per_um3": {"400 to 700 nm": 40, "700 to 1350 nm": 4.3}, "mean_interband_ε2_from_800_to_2500_nm": 1.0}, "measured": ["The measured plasma energy is 5.5 eV, by Drude analysis of optical data, on a bulk sample (assessed by Ghosh et al., Journal of the American Chemical Society, 2019)."], "ground_state": {"method": "r²SCAN", "program": "dft", "energy_above_hull_meV_per_atom": 0, "magnetic_order": "none"}, "notes_on_the_results": {"notes": ["With the transitions between bands, the lowest plasmon lies at 2.32 eV, where the mean ε₁ rises through zero and ε₂, with the free electrons' part, is 0.30.", "Up to 8 eV, the mean ε₂ of the transitions between bands has a local peak of 11 at 4.7 eV. It is already over 1 at 0.3 eV, the lowest energy that is looked at, so no onset is given. But it falls under 1 higher up. Counting only energies below 5 eV, it stays there longest from 0.83 eV, and that stretch ends at 3.00 eV. It stays under 1 from the plasmon up to 3.00 eV, which is a clear window of 0.68 eV.", "Between 0.5 and 5 eV, a small sphere of it in water absorbs with its most prominent peak at 1.94 eV, where its cross-section for each volume is 389 μm² per μm³ and ε is −3.5 + 0.53i. The sphere's plasmon needs ε₁ near −3.5 and a small ε₂.", "The remaining notes are on the crystal's structure and ground state.", "The crystal's relaxation began in space group P4/mbm with 8 atoms in the primitive cell, and ended within 0.03 Å of the higher symmetry of space group Pm-3m."]}, "run_times": {"this_property": ["r²SCAN single point with independent-particle optics (4 atoms, 1,024 k-points, 42 bands, k·p interpolation between the k-points): 12 s on 4 vCPUs (AMD EPYC)."]}}